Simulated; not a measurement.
{"formula": "Fe5RuAl6", "space_group": "P2/m", "property": "Mössbauer parameters", "of": {"nucleus": "99Ru"}, "method": {"name": "r²SCAN", "program": "dft", "known_error": "In our tests its isomer shifts missed 11 measured ones by 0.06 mm/s on average, of a range of 1.9."}, "notes": ["The parameters are for atoms at rest. Velocities are for the γ ray of 89.4 keV. The coupling is eQVzz, for the excited level's tabulated quadrupole moment Q of +231 mb (Stone, IAEA, INDC(NDS)-0833, 2021).", "The hyperfine field rests on the calculated magnetic order, leaves out its orbital and dipolar parts, which can be as large, and isn't given as a value. In our tests on two oxides, with parallel spins, it was 0.9 and 2.9 times the measured one.", "The isomer shift is against Ru metal, from the density at the nucleus by a straight line that is fitted to the measured shifts of 11 sites. Four of those are complex ions, which we calculated in salts of our own choice. We haven't compared this nucleus's calculated couplings with measured ones.", "The gradients are those of the magnetic state, whose order, uneven filling of the orbitals or slight distortion can give a site a gradient or an asymmetry that the structure's symmetry forbids.", "The remaining notes are on the crystal's structure and ground state.", "r²SCAN puts the magnetic metals Cr, Fe and Co too low in energy beside many of their compounds, so one that has been made can seem unstable, most of all where that element is among its competing phases.", "r²SCAN can give a metal moments that are too large, or that the real one lacks, and can choose the wrong order."], "values": {"sites": {"Ru": {"isomer_shift_mm_per_s": -0.35, "quadrupole_coupling_mm_per_s": -0.12, "Vzz_1e21_V_per_m2": -1.5, "asymmetry": 0.47, "Vzz_axis": "along b", "contact_hyperfine_field_T": null}}}, "structure": {"cell": {"a": 4.072, "b": 5.957, "c": 6.371, "beta": 104.43}, "sites": [["Fe", "1a", 0, 0, 0], ["Fe", "2m", 0.3596, 0, 0.6479], ["Fe", "2n", 0.3603, 0.5, 0.6492], ["Ru", "1b", 0, 0.5, 0], ["Al", "2j", 0.5, 0.2405, 0], ["Al", "4o", 0.131, 0.2451, 0.3194]], "relaxed_in": "r²SCAN", "starting_structure": "a calculated one from the Alexandria database"}, "ground_state": {"method": "r²SCAN", "program": "dft", "energy_above_hull_meV_per_atom": 81, "magnetic_order": "antiferromagnetic"}, "notes_on_the_results": {"notes": ["At Ru the calculation gives a contact hyperfine field of size 6.2 T.", "By Löwdin's projections, Ru's d orbitals hold 7.75 electrons, and dxy + dx²−y² − (dxz + dyz)/2 − dz² is +0.06, with z along the axis of Vzz. These counts move charge from anions to cations, so they compare only between sites with like neighbours, and to about 0.03 electron. A positive imbalance makes Vzz more positive, but uneven p orbitals, which aren't counted, often outweigh it."]}, "run_times": {"this_property": ["r²SCAN single point with electric field gradients, 2 runs (24 atoms, spin-polarised): 58 s (294 k-points) and 95 s (648 k-points) on 16 vCPUs (AMD EPYC).", "r²SCAN single point (24 atoms, 288 k-points, spin-polarised): 80 s on 16 vCPUs (AMD EPYC).", "Together these used 62 vCPU-minutes."]}}